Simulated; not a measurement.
{"formula": "Cu3Se2S", "space_group": "Cc", "property": "orbital make-up of the electronic states", "method": {"name": "r²SCAN, with Löwdin's projections of the states", "program": "our DFT code", "known_error": "In our tests on 61 crystals, our DFT code and VASP agreed within 0.05 eV on a centre and 1 point on a share nine times in ten, but another choice of orbitals often changes a share by 10 to 60% of itself, and typically moves a centre by 0.1 eV, or by 0.3 for an early metal's d and 0.7 for a metal's p."}, "notes": ["Our DFT code projects the states on free atoms' orbitals, made orthogonal by Löwdin's method, and our own script averages over energy, so counts and shares are approximate.", "A shell's centre is the mean energy of the middle 80% of its filled states, over all its element's atoms, and its marks are the means around their 10% and 90% points. Its count includes its share of the bonds, so a formally empty shell has one too.", "Energies are from the Fermi level, and states are counted down to −12 eV, or −17 for Se 4p and S 3p. A shell may have gaps between its marks, so its centre is a mean and needn't be a level. Weight in a distant band can pull a mark far out, and the centre too.", "Densities of states are of both spins, and are converged to about 5%, except beside narrow peaks and in dips. Those at the Fermi level are averaged over about 0.1 eV, so beside a steep edge they take in its tail.", "The rest of the states lies in shells that aren't named, such as most elements' outer s, or in no orbital, as between the atoms. Most metals' empty p shells aren't projected on, so their neighbours' counts and shares take in part of that weight.", "These states are calculated without spin–orbit coupling, which would split Se 4p."], "caution": "The crystal's structure or ground state is in some doubt; see the notes after the results.", "values": {"filled_shells": {"Cu 3d": {"electrons_per_atom": 9.5, "centre_eV": -2.69, "lower_mark_eV": -4.2, "upper_mark_eV": -1.2}, "Se 4p": {"electrons_per_atom": 4.7, "centre_eV": -3.16, "lower_mark_eV": -5.2, "upper_mark_eV": -0.5}, "S 3p": {"electrons_per_atom": 4.9, "centre_eV": -3.68, "lower_mark_eV": -5.4, "upper_mark_eV": -0.6}}, "states_at_the_fermi_level_per_eV_per_atom": 0.81, "mean_states_per_eV_per_atom_in_ranges_from_the_fermi_level": {"−1.5 to 0 eV": 0.94, "−0.3 to 0 eV": 0.83, "0 to 0.3 eV": 0.72, "0 to 1.5 eV": 0.33}, "shares_at_the_fermi_level_percent": {"Se 4p": 44, "Cu 3d": 36, "S 3p": 17, "the rest": 4}, "states_at_the_fermi_level_per_eV_per_atom_of_its_element": {"Cu 3d": 0.58, "Se 4p": 1.06, "S 3p": 0.81}}, "structure": {"cell": {"a": 6.574, "b": 11.315, "c": 6.571, "beta": 110.1}, "sites": [["Cu", "4a", 0, 0.0756, 0], ["Cu", "4a", 0.0044, 0.2415, 0.5165], ["Cu", "4a", 0.0278, 0.4165, 0.0162], ["Se", "4a", 0.384, 0.0833, 0.134], ["Se", "4a", 0.3864, 0.2512, 0.6343], ["S", "4a", 0.3876, 0.4187, 0.1383]], "relaxed_in": "r²SCAN", "starting_structure": "a calculated one from the Alexandria database"}, "ground_state": {"method": "r²SCAN", "program": "our DFT code", "energy_above_hull_meV_per_atom": 19, "magnetic_order": "none"}, "notes_on_the_results": {"notes": ["Within 1.5 eV of the Fermi level the density of states, per eV and atom and averaged over about 0.1 eV, is highest (1.06) at −1.25 eV. It stays above half of that from −2.88 to +0.38 eV, which reaches beyond those 1.5 eV. Within 1.5 eV of the Fermi level it is lowest (0.000) at the upper end of that range.", "The remaining notes are on the crystal's structure and ground state.", "The crystal lies 19 meV per atom above another structure of this formula, one from OQMD in space group Cmcm."]}, "run_times": {"this_property": ["Our DFT code, r²SCAN single point with density of states (12 atoms, 294 k-points, 1,584-point k-mesh for the density of states): 4.4 min on 16 vCPUs (Intel Xeon)."]}}